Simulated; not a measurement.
{"formula": "Rb4SrBr6", "space_group": "R-3c", "property": "band gap", "method": {"name": "HSE06, without phonons or spin–orbit coupling, but for the values that name the coupling", "program": "dft"}, "notes": ["HSE06's band edges were sought on its k-mesh, at points where the ground state's bands lie at or near their edges, and where its own levels pointed to a narrower gap. So a place that symmetry doesn't fix is usually taken from those bands, and is only rough.", "The change that spin–orbit coupling makes to the gap is from HSE06 made self-consistent with it.", "Coordinates of k are in the reciprocal axes of the conventional cell."], "structure": {"cell": {"a": 13.23, "c": 16.452}, "sites": [["Rb", "6a", 0, 0, 0.25], ["Rb", "18e", 0.378, 0, 0.25], ["Sr", "6b", 0, 0, 0], ["Br", "36f", 0.032, 0.1986, 0.3936]], "relaxed_in": "r²SCAN+rVV10", "starting_structure": "a calculated one from the Alexandria database"}, "values": {"band_gap_eV": 5.49, "gap_type": "indirect, but nearly direct", "valence_top_at": "near k = (0.26, 0.26, 0)", "conduction_bottom_at": "Γ", "least_direct_gap_eV": 5.5, "least_direct_gap_at": "Γ", "band_gap_with_spin_orbit_eV": 5.33, "gap_type_with_spin_orbit": "direct", "valence_top_with_spin_orbit_at": "Γ", "least_direct_gap_with_spin_orbit_eV": 5.33}, "ground_state": {"method": "r²SCAN+rVV10", "program": "dft", "energy_above_hull_meV_per_atom": 10, "band_gap_eV": 4.86, "magnetic_order": "none"}, "notes_on_the_results": {"notes": ["At their nearest, the two edges' k-points lie 0.25 Å⁻¹ apart."], "on_the_method": {"known_error": "In our tests on ten ionic halides to which it gave 4 to 6 eV, HSE06 was 1.1 to 2.6 eV narrower than the measured band gap."}}, "run_times": {"this_property": ["HSE06 single point with band energies (22 atoms, 2×2×2 k-mesh, bands at 1 k-point): 19 s on 32 vCPUs (Intel Xeon).", "HSE06 single point with band energies (22 atoms, 4 k-points, bands at 3 k-points): 34 s on 16 vCPUs (Intel Xeon).", "r²SCAN+SOC single point with band energies (22 atoms, 3×3×3 k-mesh, with a search for the band edges over many further k-points): 22 s on 16 vCPUs (Intel Xeon).", "HSE06+SOC single point with band energies (22 atoms, 4 k-points, bands at 1 k-point): 59 s on 32 vCPUs (Intel Xeon).", "r²SCAN single point, 2 runs (22 atoms): 16 s (3×3×3 k-mesh) and 26 s (54 k-points) on 4 vCPUs (Intel Xeon).", "r²SCAN single point with band energies, 2 runs (22 atoms, 3×3×3 k-mesh): 11 s (bands at 12 k-points) and 17 s (bands at 25 k-points) on 16 vCPUs (Intel Xeon).", "Together these used 67 vCPU-minutes."]}}